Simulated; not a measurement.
{"formula": "FrICl6", "space_group": "R-3m", "property": "spin–orbit splittings at the band edges", "method": {"name": "r²SCAN with spin–orbit coupling", "program": "dft", "known_error": "In our tests on 11 semiconductors with no atom heavier than tellurium, r²SCAN's split-off energies were typically 5% under the measured ones (in Carrier and Wei, arXiv:cond-mat/0403409), while its gaps are usually too narrow, and its spin splittings have had only one test against measurement (Sakano et al., arXiv:1205.3005)."}, "notes": ["The bands, and so the gap, were made self-consistent with spin–orbit coupling, with no atom moved.", "The crystal has an inversion, which with time reversal keeps every level twofold, so no band's spins are split.", "Coordinates of k are in the reciprocal axes of the conventional cell.", "The remaining notes are on the crystal's structure and ground state.", "Nearly all the compounds of Fr from which the hull is built are copies of like elements' compounds, so a missing competing phase is likelier than usual.", "The gap of a halide in r²SCAN+rVV10 is typically 25 to 35% too narrow, by our tests.", "With spin–orbit coupling a gap in r²SCAN+rVV10 is usually too narrow, so it needn't be nearer the real one than the gap without."], "values": {"r²SCAN_gap_without_the_coupling_eV": 2.41, "r²SCAN_gap_with_the_coupling_eV": 2.02, "valence_top_at": "near k = (0, 0, 0.81)", "conduction_bottom_at": "near k = (0, 0, 0.77)", "valence_spin_splitting_meV": 0, "valence_spin_splitting_coefficient_α_eV_Å": 0, "conduction_spin_splitting_meV": 0, "conduction_spin_splitting_coefficient_α_eV_Å": 0}, "structure": {"cell": {"a": 9.896, "c": 8.994}, "sites": [["Fr", "3a", 0, 0, 0], ["I", "3b", 0, 0, 0.5], ["Cl", "18h", 0.1177, 0.8823, 0.663]], "relaxed_in": "r²SCAN+rVV10", "starting_structure": "a guess, made by putting other elements into another crystal's structure, with its cell estimated from like compounds, by learned potentials and a fit to DFT's volumes"}, "ground_state": {"method": "r²SCAN+rVV10", "program": "dft", "energy_above_hull_meV_per_atom": 13, "magnetic_order": "none"}, "notes_on_the_results": {"notes": ["Without the coupling, the conduction edge at the zone-boundary point k = (0.5, 0, 0.5) has three levels within 648 meV. With it, the second pair of levels there lies 588 meV higher than the first, and the third 1.04 eV higher. The closest fit to one threefold level has a split-off energy of 684 meV. That doesn't count as a value, since levels so far apart may be unrelated, and fit by chance.", "Without the coupling, the valence edge isn't a threefold level that lies clear of the other bands, so it gets no split-off energy."]}, "run_times": {"this_property": ["r²SCAN single point, 2 runs (8 atoms): 5 s (54 k-points) and 8 s (160 k-points) on 4 vCPUs (AMD EPYC).", "r²SCAN single point with band energies, 4 runs (8 atoms, 54 k-points): from 6 s (bands at 15 k-points) to 10 s (bands at 50 k-points) on 4 vCPUs (AMD EPYC), summing to 30 s.", "r²SCAN+SOC single point with band energies (8 atoms, 54 k-points, with a search for the band edges over many further k-points): 90 s on 16 vCPUs (Intel Xeon).", "Together these used 27 vCPU-minutes."]}}